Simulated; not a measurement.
{"material": "amorphous SiO₂/largely crystalline HfO₂ with an oxide layer of 75% Tc and 25% Na", "family": "dipole layers between amorphous silica and largely crystalline hafnia", "design": {"dopant": "Na", "codopant": "Tc", "share": 75}, "added_cations_1e14_per_cm2": {"Na": 1.81, "Tc": 5.44}, "method": "Learned potentials made this structure. NEP89 quenched the two films, and PET-MAD relaxed them, and then, with every mass set to 25 u, melted the middle of the stack at 5000 K, held it at 3200 K for 4.5 ps, cooled it to 1400 K in 9 ps and then to 100 K, and relaxed it. r²SCAN at 500 eV (PAW, Γ point, dipole correction) then relaxed it for up to 12 steps, towards 0.12 eV/Å. Atoms tagged 0 stayed where the potentials put them, and those tagged 2 moved as one body. The undoped stacks' and crystalline oxides' values were calculated beforehand in the DFT code, with the same PAW files. A threshold shift is the vacuum step of a blank, which is the same stack with a layer of HfO₂, less this stack's. In trials with Tc alone, no chain of bonds joined the silica to the hafnia in 8 of 11 cells. The shift of such a cell is that of two separate faces with the oxide between them, and not of a bonded gate stack.", "check_against_measurements": "This method missed its check: for six elements, differences between mean shifts were 0.32 V off, where 0.25 was allowed and predicting no change gives 0.44. That supports a large change's direction, and not its size. The other quantities are unchecked. No measured shift was compared for Na. No measured shift was compared for Tc.", "limits": "There is no silicon channel, gate metal or fixed charge, and the layer was put at the interface by hand. The potentials have no explicit long-range electrostatics. PET-MAD's energies favour large dipoles more than r²SCAN's do, so it probably exaggerates differences between layers. The slab's free faces can set its gap. The melt's height is fixed by an assumed volume for each oxide, which the added thickness mostly repeats.", "note": "This is one small glass. Its step scatters from glass to glass by 0.6 to 1.2 V, depending on the layer, so only the mean of many is a prediction. A state's shares are as the DFT code divides it among the atoms, and another division would give other shares.", "zero_of_the_shifts": "The blank only adds HfO₂ to HfO₂, which should shift nothing, yet its vacuum step lies 0.26 ± 0.05 V from that of the stack with no layer, for an unknown cause. So the zero of these shifts is unsure by about that much, and those from the blank were mostly more negative than the measured ones.", "r2SCAN": {"vacuum_step_hafnia_less_silica_eV": -0.706, "slab_gap_eV": 1.024, "highest_filled_state_shares": {"O": 0.95, "Si": 0.0, "Hf": 0.05, "Na": 0.0, "Tc": 0.0}, "lowest_empty_state_shares": {"O": 0.47, "Si": 0.0, "Hf": 0.02, "Na": 0.0, "Tc": 0.51}, "threshold_shift_V": -0.756, "largest_force_left_eV_per_angstrom": 0.227, "dopants": {"Na": {"effective_coordination_number": 4.81, "oxygen_bond_angstrom": 2.362, "share_of_its_oxygens_on_Si": 0.1, "share_of_its_oxygens_on_Hf": 0.1}, "Tc": {"effective_coordination_number": 3.99, "oxygen_bond_angstrom": 1.72, "share_of_its_oxygens_on_Si": 0.0, "share_of_its_oxygens_on_Hf": 0.33}}, "Si_O_Si_bridges": 48, "oxygens_on_one_Si": 0, "O_O_bonds": 0}, "structure_from_the_learned_potentials": {"cell_angstrom": [10.5, 10.5, 31.0], "elements": "O Si O O O O O O O O O O O Si Si Si O O Si Si O O O O Si Si O Si Si O Si O Si O O O O Si O Si Si O O O Si O O O O O Si O O O O O O O Si O Si O Si O O Si Si Si Si O O O Hf O O Hf Hf O O O O O O O O O O O O Hf O O O Hf O Hf O O O O O O Hf O Hf O O Hf Hf Hf O O Hf O O O Hf Hf O O O O Hf O Hf Hf O Hf O Hf O Hf O O Hf Hf O O O Hf O O O Hf Na O O O O O O O O Tc Tc O O O O O O O O Na O O Tc O O O O Tc Tc Tc", "tags": "011001110001000011001101111100011001001110000010100101100001111000110011111211222221112122211112112122211122112122221122112121221122211222111212111111111111111111111111111111", "positions_angstrom": [[9.02, 7.674, 5.9], [8.0, 8.011, 11.964], [3.15, 7.085, 10.536], [6.569, 7.898, 8.51], [5.704, 0.952, 7.552], [3.302, 8.819, 12.478], [7.051, 6.746, 12.369], [2.564, 1.781, 9.518], [7.184, 9.766, 5.962], [5.627, 4.313, 5.334], [6.888, 3.154, 7.218], [1.216, 3.018, 11.418], [9.786, 10.264, 5.86], [10.114, 6.482, 6.238], [3.222, 9.884, 6.18], [6.782, 3.162, 5.59], [9.499, 7.75, 12.606], [3.422, 8.338, 18.404], [4.653, 4.762, 6.6], [9.652, 3.538, 5.874], [5.651, 6.134, 10.213], [0.578, 7.332, 10.471], [3.261, 10.345, 7.732], [5.812, 2.786, 9.595], [5.82, 5.849, 11.794], [1.848, 6.65, 9.683], [2.279, 9.79, 10.029], [0.253, 6.877, 12.025], [9.175, 4.836, 8.496], [6.327, 1.685, 5.1], [5.993, 0.391, 6.028], [7.126, 10.268, 9.817], [3.253, 9.998, 11.347], [0.166, 2.249, 5.733], [3.303, 5.57, 6.175], [1.71, 6.907, 12.812], [5.41, 5.811, 7.565], [2.508, 6.942, 6.592], [4.816, 10.113, 10.929], [5.564, 2.878, 11.199], [7.685, 8.89, 9.157], [2.224, 7.022, 8.184], [3.272, 8.268, 6.1], [9.987, 6.098, 7.83], [8.67, 9.215, 6.39], [1.891, 0.118, 5.559], [8.311, 8.022, 10.372], [4.352, 3.371, 7.436], [6.319, 1.527, 11.771], [10.084, 5.055, 5.428], [0.534, 0.724, 6.262], [9.713, 4.164, 9.863], [1.067, 7.062, 5.88], [2.669, 0.855, 12.014], [6.108, 4.245, 11.913], [8.748, 9.251, 8.012], [8.274, 3.358, 5.018], [9.363, 3.619, 7.458], [5.638, 2.512, 8.025], [3.955, 2.988, 11.425], [6.37, 10.473, 11.245], [4.46, 6.369, 12.622], [0.492, 4.337, 10.825], [4.597, 10.316, 5.46], [0.81, 0.624, 7.892], [6.348, 6.304, 8.765], [2.578, 2.203, 11.1], [3.157, 7.23, 12.13], [2.168, 0.381, 8.782], [7.698, 5.417, 8.76], [7.156, 9.414, 12.262], [1.645, 5.052, 9.906], [0.059, 7.823, 20.558], [7.239, 0.981, 22.172], [7.253, 8.925, 22.286], [2.018, 0.817, 25.549], [2.007, 10.291, 21.859], [8.962, 9.059, 20.335], [3.767, 7.216, 25.98], [3.767, 10.022, 25.921], [7.266, 10.024, 25.929], [7.269, 1.966, 25.979], [3.768, 4.773, 25.926], [0.27, 0.92, 22.176], [7.238, 7.734, 18.402], [8.709, 7.501, 16.008], [9.008, 4.82, 23.973], [0.173, 8.918, 22.312], [9.017, 7.541, 24.165], [9.017, 0.819, 25.551], [5.516, 10.068, 23.968], [5.512, 6.507, 20.278], [3.697, 6.248, 22.016], [5.532, 10.354, 21.85], [3.979, 2.355, 16.089], [2.018, 6.067, 25.553], [6.044, 0.859, 17.06], [7.497, 2.989, 18.493], [9.007, 10.068, 23.967], [7.255, 6.217, 22.08], [7.266, 4.775, 25.934], [5.517, 4.819, 23.972], [5.519, 0.818, 25.553], [1.98, 3.716, 20.304], [5.498, 5.13, 21.839], [3.805, 8.925, 22.296], [3.768, 1.964, 25.979], [0.269, 3.404, 24.453], [0.308, 2.361, 20.706], [2.084, 5.0, 21.851], [2.015, 4.815, 23.971], [0.254, 3.689, 22.306], [3.77, 8.653, 24.45], [2.019, 2.289, 24.162], [5.518, 7.54, 24.168], [2.015, 10.064, 23.966], [3.885, 7.78, 20.564], [9.027, 5.141, 21.823], [0.266, 10.023, 25.919], [0.269, 7.216, 25.979], [3.723, 3.64, 22.273], [1.963, 8.757, 20.497], [0.268, 8.652, 24.449], [1.96, 1.214, 20.372], [7.268, 3.409, 24.456], [8.978, 10.381, 21.879], [7.269, 7.217, 25.982], [3.769, 3.404, 24.453], [0.433, 6.208, 21.778], [7.226, 2.432, 20.677], [0.27, 1.964, 25.978], [9.016, 6.07, 25.556], [5.52, 2.291, 24.167], [7.382, 3.699, 22.289], [7.223, 7.696, 20.582], [5.519, 6.068, 25.557], [9.018, 2.292, 24.165], [0.267, 4.774, 25.924], [8.948, 6.546, 20.321], [3.796, 2.331, 20.514], [5.59, 1.265, 20.31], [2.018, 7.538, 24.164], [3.8, 5.892, 17.255], [7.267, 8.658, 24.453], [4.005, 8.219, 14.9], [9.137, 3.182, 16.36], [9.002, 1.344, 20.419], [1.473, 4.639, 17.535], [3.771, 0.93, 22.033], [6.846, 2.57, 14.828], [5.513, 9.012, 20.343], [8.604, 0.51, 15.442], [6.024, 8.052, 15.853], [4.356, 0.915, 16.929], [9.133, 3.639, 18.205], [9.318, 2.402, 13.589], [5.536, 3.715, 20.473], [3.751, 10.06, 16.062], [1.94, 7.939, 16.067], [2.612, 6.116, 19.741], [9.085, 3.846, 20.243], [0.017, 2.626, 18.556], [1.37, 10.145, 17.614], [5.812, 3.599, 16.85], [3.707, 0.998, 18.528], [0.592, 7.643, 18.487], [1.855, 8.541, 17.65], [9.329, 5.288, 18.037], [10.433, 5.285, 12.023], [3.883, 3.573, 18.545], [6.863, 5.536, 16.626], [8.481, 2.137, 15.029], [2.892, 4.984, 18.353], [7.219, 7.208, 16.732]]}, "structure_after_r2SCAN": {"cell_angstrom": [10.5, 10.5, 31.0], "elements": "O Si O O O O O O O O O O O Si Si Si O O Si Si O O O O Si Si O Si Si O Si O Si O O O O Si O Si Si O O O Si O O O O O Si O O O O O O O Si O Si O Si O O Si Si Si Si O O O Hf O O Hf Hf O O O O O O O O O O O O Hf O O O Hf O Hf O O O O O O Hf O Hf O O Hf Hf Hf O O Hf O O O Hf Hf O O O O Hf O Hf Hf O Hf O Hf O Hf O O Hf Hf O O O Hf O O O Hf Na O O O O O O O O Tc Tc O O O O O O O O Na O O Tc O O O O Tc Tc Tc", "tags": "011001110001000011001101111100011001001110000010100101100001111000110011111211222221112122211112112122211122112122221122112121221122211222111212111111111111111111111111111111", "positions_angstrom": [[9.02, 7.674, 5.9], [8.015, 8.015, 11.959], [3.159, 7.12, 10.548], [6.569, 7.898, 8.51], [5.704, 0.952, 7.552], [3.272, 8.838, 12.486], [7.075, 6.739, 12.348], [2.565, 1.783, 9.51], [7.184, 9.766, 5.962], [5.627, 4.313, 5.334], [6.888, 3.154, 7.218], [1.22, 3.028, 11.412], [9.786, 10.264, 5.86], [10.114, 6.482, 6.238], [3.222, 9.884, 6.18], [6.782, 3.162, 5.59], [9.513, 7.766, 12.604], [2.729, 8.961, 17.946], [4.653, 4.762, 6.6], [9.652, 3.538, 5.874], [5.642, 6.15, 10.203], [0.595, 7.35, 10.478], [3.261, 10.345, 7.732], [5.816, 2.773, 9.589], [5.83, 5.857, 11.779], [1.867, 6.669, 9.695], [2.271, 9.799, 10.029], [0.271, 6.895, 12.032], [9.175, 4.836, 8.496], [6.327, 1.685, 5.1], [5.993, 0.391, 6.028], [7.11, 10.267, 9.81], [3.245, 10.003, 11.349], [0.166, 2.249, 5.733], [3.303, 5.57, 6.175], [1.726, 6.906, 12.819], [5.41, 5.811, 7.565], [2.508, 6.942, 6.592], [4.808, 10.108, 10.934], [5.561, 2.884, 11.188], [7.682, 8.891, 9.16], [2.224, 7.022, 8.184], [3.272, 8.268, 6.1], [9.987, 6.098, 7.83], [8.67, 9.215, 6.39], [1.891, 0.118, 5.559], [8.324, 8.024, 10.366], [4.352, 3.371, 7.436], [6.3, 1.525, 11.773], [10.084, 5.055, 5.428], [0.534, 0.724, 6.262], [9.731, 4.172, 9.856], [1.067, 7.062, 5.88], [2.669, 0.868, 12.006], [6.125, 4.254, 11.861], [8.748, 9.251, 8.012], [8.274, 3.358, 5.018], [9.363, 3.619, 7.458], [5.638, 2.512, 8.025], [3.955, 3.002, 11.404], [6.363, 10.466, 11.244], [4.476, 6.359, 12.597], [0.502, 4.354, 10.824], [4.597, 10.316, 5.46], [0.81, 0.624, 7.892], [6.348, 6.304, 8.765], [2.58, 2.212, 11.091], [3.18, 7.242, 12.15], [2.168, 0.381, 8.782], [7.698, 5.417, 8.76], [7.164, 9.411, 12.243], [1.66, 5.072, 9.914], [-0.601, 8.222, 20.166], [6.592, 1.386, 21.783], [6.601, 9.331, 21.893], [1.374, 1.225, 25.162], [1.364, 10.667, 21.469], [8.311, 9.463, 19.958], [3.124, 7.624, 25.594], [3.123, 10.431, 25.535], [6.622, 10.432, 25.542], [6.625, 2.374, 25.593], [3.124, 5.181, 25.54], [-0.374, 1.32, 21.801], [6.644, 8.195, 18.0], [8.293, 8.28, 15.702], [8.364, 5.228, 23.586], [-0.466, 9.314, 21.915], [8.373, 7.949, 23.778], [8.373, 1.227, 25.165], [4.872, 10.476, 23.581], [4.872, 6.911, 19.86], [2.986, 6.644, 21.486], [4.878, 10.743, 21.458], [3.45, 3.047, 15.591], [1.374, 6.476, 25.167], [5.43, 1.495, 16.686], [6.878, 3.527, 18.097], [8.363, 10.476, 23.58], [6.596, 6.613, 21.682], [6.622, 5.183, 25.548], [4.873, 5.227, 23.585], [4.875, 1.226, 25.166], [1.396, 4.067, 19.987], [4.824, 5.531, 21.424], [3.156, 9.324, 21.874], [3.124, 2.372, 25.592], [-0.375, 3.812, 24.066], [-0.307, 2.739, 20.346], [1.426, 5.356, 21.505], [1.372, 5.223, 23.584], [-0.415, 4.085, 21.925], [3.126, 9.061, 24.064], [1.375, 2.697, 23.775], [4.874, 7.948, 23.781], [1.371, 10.472, 23.579], [3.237, 8.202, 20.101], [8.373, 5.541, 21.438], [-0.378, 10.431, 25.532], [-0.375, 7.624, 25.592], [3.121, 4.067, 21.916], [1.307, 9.153, 20.076], [-0.376, 9.06, 24.062], [1.31, 1.56, 19.979], [6.624, 3.817, 24.069], [8.329, 10.785, 21.492], [6.625, 7.625, 25.595], [3.125, 3.812, 24.066], [-0.188, 6.588, 21.33], [6.561, 2.806, 20.297], [-0.374, 2.372, 25.591], [8.373, 6.478, 25.17], [4.876, 2.699, 23.78], [6.762, 4.095, 21.873], [6.574, 8.091, 20.192], [4.875, 6.477, 25.17], [8.374, 2.7, 23.778], [-0.377, 5.182, 25.538], [8.293, 6.931, 19.92], [3.134, 2.729, 20.133], [4.944, 1.64, 19.92], [1.374, 7.946, 23.777], [3.281, 6.552, 16.451], [6.624, 9.066, 24.066], [3.394, 8.632, 15.162], [8.577, 3.368, 16.03], [8.365, 1.761, 20.019], [0.975, 5.126, 16.862], [3.12, 1.351, 21.64], [6.226, 3.24, 14.488], [4.868, 9.415, 19.931], [7.768, 0.936, 14.687], [5.6, 8.797, 15.434], [3.749, 1.631, 16.498], [8.55, 4.018, 17.834], [8.668, 3.036, 13.19], [4.89, 4.099, 20.075], [3.111, 10.777, 15.67], [1.123, 8.776, 15.716], [2.035, 6.617, 19.028], [8.498, 4.265, 19.815], [-0.49, 3.155, 18.187], [0.617, 10.816, 17.457], [5.223, 4.388, 16.356], [3.037, 1.792, 18.078], [-0.141, 8.196, 18.087], [1.095, 9.216, 17.346], [8.75, 5.641, 17.525], [10.44, 5.306, 12.012], [3.388, 4.334, 18.035], [6.46, 6.219, 15.976], [7.802, 2.61, 14.567], [2.391, 5.644, 17.591], [6.762, 7.878, 16.284]]}, "run_times": ["melt and quench of 2 cells with the learned potential PET-MAD, 64 runs (174 atoms): 2,402 to 5,936 s each on 4 vCPUs (AMD EPYC, Intel Xeon).", "r²SCAN relaxation, 128 runs (174 atoms): 200 to 1,229 s each on 16 vCPUs (AMD EPYC, Intel Xeon).", "HSE06 single point, 3 runs (174 atoms): 1,116 to 1,695 s each on 16 vCPUs (Intel Xeon)."]}